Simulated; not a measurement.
{"formula": "Nb12IrPt3", "space_group": "Pmmm", "property": "relaxed structure and formation energy", "method": {"name": "r²SCAN", "program": "our DFT code", "known_error": "On alloys and other crystals with few anions or none in our tests, it missed measured formation enthalpies by 0.05 eV per atom and volumes by 1.5% on average. Its competing phases and elements may have used any of our builds. Put on one zero, their energies agreed within 0.13 meV per atom in nine of ten, but about one magnetic run in fifty ended in another state."}, "notes": ["A learned potential took the relaxation's first steps, and DFT finished it. No distortion of lower symmetry was looked for, except any that an order of spins or orbitals brings, so the crystal may be unstable against one.", "The values with spin–orbit coupling rest on a further run, with no atom moved. All the others leave it out. In our tests on six compounds, our DFT code and VASP differed by 0.01 eV per atom on average in the coupling's effect on the formation energy.", "The hull is built from a list of measured and predicted phases of these elements, in the same method. Most of those were relaxed by a learned potential and then loosely by DFT, which in a few left the potential's cell as it was.", "In our tests the cohesive energies of 22 transition metals missed by 0.4 eV per atom on average, and a compound carries its elements' errors in proportion.", "The states at the Fermi level are averaged over about 0.1 eV.", "A label such as Nb1 counts that element's sites, in the structure's order.", "The formation energy is relative to bcc Nb, fcc Ir and fcc Pt.", "Our list of phases has no other structure of this formula, so none was compared."], "structure": {"cell": {"a": 5.168, "b": 5.163, "c": 10.329}, "sites": [["Nb", "2i", 0.2519, 0, 0], ["Nb", "2j", 0.2495, 0, 0.5], ["Nb", "2r", 0, 0.5, 0.1241], ["Nb", "2r", 0, 0.5, 0.3751], ["Nb", "4v", 0.5, 0.2512, 0.2479], ["Ir", "1f", 0.5, 0.5, 0], ["Pt", "1h", 0.5, 0.5, 0.5], ["Pt", "2q", 0, 0, 0.2506]], "relaxed_in": "r²SCAN", "before_relaxation": {"source": "a guess, made by putting other elements into another crystal's structure, and relaxing or resizing it with learned potentials", "space_group": "Pmmm", "cell": {"a": 5.165, "b": 5.166, "c": 10.332}, "sites": [["Nb", "2i", 0.2509, 0, 0], ["Nb", "2j", 0.2502, 0, 0.5], ["Nb", "2r", 0, 0.5, 0.1243], ["Nb", "2r", 0, 0.5, 0.3747], ["Nb", "4v", 0.5, 0.2506, 0.2482], ["Ir", "1f", 0.5, 0.5, 0], ["Pt", "1h", 0.5, 0.5, 0.5], ["Pt", "2q", 0, 0, 0.25]]}}, "values": {"formation_energy_eV_per_atom": -0.465, "energy_above_hull_meV_per_atom": 0, "cohesive_energy_eV_per_atom": 6.8, "band_gap_eV": 0.0, "states_at_fermi_level_per_eV_per_atom": 1.07, "unenhanced_sommerfeld_coefficient_mJ_per_K2_per_mol_of_atoms": 2.52, "density_g_per_cm3": 11.4, "volume_Å3_per_atom": 17.22, "magnetic_order": "none", "formation_energy_with_spin_orbit_eV_per_atom": -0.477, "band_gap_with_spin_orbit_eV": 0.0, "states_at_fermi_level_with_spin_orbit_per_eV_per_atom": 0.99, "dimensions_of_bonding": 3, "is_polar": false, "nearest_neighbours_Å": {"Nb–Nb": 2.56, "Nb–Ir": 2.86, "Nb–Pt": 2.88}, "neighbours": {"Nb1 and Nb3": "10 Nb (2 at 2.56 to 2.60 and 8 at 3.14 to 3.16 Å), 2 Ir at 2.88 Å and 2 Pt at 2.89 to 2.90 Å", "Nb2 and Nb4": "10 Nb (2 at 2.58 to 2.59 and 8 at 3.16 to 3.18 Å) and 4 Pt at 2.88 to 2.89 Å", "Nb5": "10 Nb (2 at 2.57 to 2.59 and 8 at 3.14 to 3.18 Å), 1 Ir at 2.86 Å and 3 Pt (2 at 2.89 and 1 at 2.90 Å)", "Ir": "12 Nb (4 at 2.86 and 8 at 2.88 Å) [icosahedron]", "Pt1 and Pt2": "12 Nb at 2.88 to 2.90 Å [icosahedron]"}, "lowest_mixture_of_other_formulas": [{"formula": "Nb3Pt", "space_group": "Pm-3n", "share_of_atoms": 0.5, "formation_energy_eV_per_atom": -0.457, "structure_is_from": "the Materials Project"}, {"formula": "Nb6IrPt", "space_group": "Pm-3", "share_of_atoms": 0.5, "formation_energy_eV_per_atom": -0.474, "structure_is_from": "OQMD"}], "energy_above_that_mixture_meV_per_atom": 0}, "notes_on_the_results": {"notes": ["The relaxed crystal is itself among the listed phases, one built by analogy with a form of Nb₁₂IrAu₃.", "No lower state came from starting with parallel or opposed spins."]}, "run_times": {"relaxation_and_ground_state": ["The learned potential PET-MAD, first guess at the structure, which DFT may not use (16 atoms): 17 s on 4 vCPUs (AMD EPYC).", "Our DFT code, r²SCAN single point, 2 runs (16 atoms): 20 s (144 k-points, light settings) and 32 s (48 k-points, spin-polarised) on 4 vCPUs (AMD EPYC).", "Our DFT code, r²SCAN single point, 21 runs (16 atoms): from 10 s to 40 s (both of those: 144 k-points, spin-polarised, light settings) on 16 vCPUs, summing to 5.8 min.", "Our DFT code, r²SCAN relaxation (16 atoms, 144 k-points, 5 steps): 17 s on 16 vCPUs (AMD EPYC).", "Our DFT code, r²SCAN single point with band energies (16 atoms, 180 k-points, bands at 170 k-points): 23 s on 16 vCPUs (AMD EPYC).", "Our DFT code, r²SCAN single point with density of states (16 atoms, 64 k-points, 512-point k-mesh for the density of states): 17 s on 16 vCPUs (AMD EPYC).", "Our DFT code, r²SCAN+SOC single point with density of states (16 atoms, 64 k-points, 512-point k-mesh for the density of states): 46 s on 16 vCPUs (AMD EPYC).", "Together these used 2.1 vCPU-hours."]}}